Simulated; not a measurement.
{"formula": "YF3", "space_group": "Pm-3m", "property": "large polarons", "method": {"name": "r²SCAN, by Fröhlich's model and Feynman's solution of it, from the band masses, the Born charges and the vibrations at Γ", "program": "dft", "known_error": "In our tests on six simple semiconductors and halides, the electrons' coupling lay within 20% of the value that follows from measurements in five (listed by Devreese, arXiv:cond-mat/0004497) and was half of it in CuCl (whose measured phonon we took from memory), and holes, edges of d or f bands and compounds of Pb, Bi or Po weren't tested."}, "notes": ["Masses are in electron masses, at the polar phonons' energy from each band edge, and α is the Fröhlich coupling. The model leaves out short-range forces, which can trap a carrier whatever its α.", "The remaining notes are on the crystal's structure and ground state.", "A real form can lie above another if it is made at high pressure or temperature. DFT can also misrank two forms, as r²SCAN puts rutile above anatase, and hcp Co above bcc.", "The gap of a halide in r²SCAN is typically 25 to 35% too narrow, by our tests."], "caution": "Some of these results are doubtful; see the notes after them.", "structure": {"cell": {"a": 4.352}, "sites": [["Y", "1a", 0, 0, 0], ["F", "3d", 0.5, 0, 0]], "relaxed_in": "r²SCAN", "starting_structure": "a calculated one from the Alexandria database"}, "values": {"electron_frohlich_coupling": 5.07, "electron_polaron_binding_meV": 270, "electron_polaron_mass_m_e": 2.7, "hole_frohlich_coupling": 15.5, "hole_polaron_binding_meV": null, "hole_polaron_mass_m_e": null, "mean_longitudinal_polar_phonon_meV": 49}, "ground_state": {"method": "r²SCAN", "program": "dft", "energy_above_hull_meV_per_atom": 111, "magnetic_order": "none"}, "notes_on_the_results": {"notes": ["ε∞ is 1.89 and ε₀ is 6.03, and 1/ε∞ − 1/ε₀, as a mean over directions, is 0.363. The longitudinal polar modes that screen most lie between 25 and 70 meV.", "Electrons, at Γ: the conductivity mass is 0.67, and α uses ⟨√m⟩² = 0.67. Summed over the polar modes, α is 5.07, and with a mean phonon of 49 meV the length √(ħ/2mω) is 10.8 Å. The polaron is bound by 270 meV, and its mass is 2.7.", "Holes, at R: the conductivity mass is 4.7, and α uses ⟨√m⟩² = 6.2, over 3 bands. Summed over the polar modes, α is 15.51, and with a mean phonon of 49 meV the length √(ħ/2mω) is 3.5 Å. The polaron is bound by 1400 meV, and its mass is 7500. With the band's anisotropy, the coupling is taken to add to the polaron's mass as α = 17.53 would in a round band. The bands' mixing, which is left out, would make the polaron heavier. By direction and band, the masses run from about 2.9 to 80 or more, so one mass stands for them only roughly. The polaron's binding and mass count as no value, since so strongly coupled a carrier may well trap itself and hop, which a large polaron's model doesn't describe.", "The remaining notes are on the crystal's structure and ground state.", "The crystal lies 111 meV per atom above another structure of this formula, a measured one (COD 4124705) in space group Pnma."]}, "run_times": {"this_property": ["r²SCAN DFPT Γ-point phonons, permittivity and Born charges with their ground state (4 atoms, 108 k-points, further k-points of its own for the field's response): 10 s on 4 vCPUs (AMD EPYC).", "r²SCAN single point with band energies, 2 runs (4 atoms, 108 k-points, bands at 49 k-points): 5 s each on 4 vCPUs (AMD EPYC).", "Together these used 80 vCPU-seconds."]}}